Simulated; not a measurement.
{"conductor": "NiSi2 (fluorite)", "boundary": "Σ29 (520)[001] symmetric tilt boundary", "disorientation_deg": 43.6, "series": ["The resistance of grain boundaries in NiSi2 (fluorite): symmetric tilt about [001]", "The resistance of the Σ29 (520)[001] symmetric tilt boundary in cubic conductors"], "method": "Landauer transmission at zero bias between two semi-infinite perfect crystals, from plane-wave PAW DFT in our DFT code, in r²SCAN, PBEsol and LAK (the meta-GGA of Lebeda, Aschebrock and Kümmel), all on one structure. The junction's potential comes from a slab of 324 atoms, with about 15 Å or more of each crystal, k-points that span 57 Å or more, Fermi–Dirac occupations at 300 K and no search for lower electronic states. Each crystal's potential comes from a bulk run of its own. The plane waves fade out smoothly around 480 eV in r²SCAN, 360 eV in PBEsol and 570 eV in LAK. The conductance per area, G, is averaged over the electrons' energies at 300 K, with the atoms at rest, and is summed over 1,028 inequivalent k-points in r²SCAN, which the program refined. With G₁ and G₂ the perfect crystals' ballistic conductances, the specific resistance is 1/G − (1/G₁ + 1/G₂)/2, a formula that takes the arriving electrons' directions to be randomised. 1 fΩ m² is 10⁻¹⁵ Ω m². In r²SCAN, PBEsol and LAK we left out the program's second self-consistent run, at 300 K and on refined k-points.", "structure_found_by": "The clean boundary is flat, ordered and at 0 K. 9,212 trials on interatomic potentials, ranked by the learned potential PET-MAD, proposed its forms, at the crystal's own composition. r²SCAN relaxed the best in a periodic bicrystal, whose boundaries are about 12 Å apart, and this is the lowest that ended soundly, or the simplest that ties with it. It was then set between two perfect crystals at r²SCAN's lattice, which were held at the offset of that bicrystal's grains, and r²SCAN relaxed the 24 Å between them again, in a slab with about 7 Å or more of each.", "tests": "On 15 ordered grain boundaries in 11 conductors, 25 Å of each crystal in the slab changed the resistance by at most 0.5%. Relaxing a region about 10 Å thicker around each of those boundaries changed its resistance by at most 2%. As a second code, SIESTA with TBtrans repeated 200 of our smaller ordered boundaries in PBEsol, on the same structures and by the same formula. Of those, 95 had a guest, and 183 were drawn at random. It gave no result on 2 more. Our DFT code's whole resistance differed from SIESTA's by a median 1.3%, and by at most 20%.", "lab_check": "We found no usable measurement of the resistance of a boundary or fault in such a compound. On elemental metals' clean boundaries this method missed its lab check, as in earlier studies, since real polycrystals resisted up to several times as much.", "doubts": ["Some of these results are doubtful; see the notes after them."], "results": {"r²SCAN": {"specific_resistance_fOhm_m2": 4.13, "conductance_per_fOhm_m2": 0.166, "perfect_crystal's_ballistic_conductance_per_fOhm_m2": 0.529, "percent_of_channels_reflected": 68.6, "program's_estimate_of_the_k_sum's_error_in_the_conductance_percent": 0.9}, "PBEsol": {"specific_resistance_fOhm_m2": 3.49, "conductance_per_fOhm_m2": 0.1902, "perfect_crystal's_ballistic_conductance_per_fOhm_m2": 0.566, "percent_of_channels_reflected": 66.4, "program's_estimate_of_the_k_sum's_error_in_the_conductance_percent": 0.9}, "LAK": {"specific_resistance_fOhm_m2": 4.55, "conductance_per_fOhm_m2": 0.1537, "perfect_crystal's_ballistic_conductance_per_fOhm_m2": 0.511, "percent_of_channels_reflected": 69.9, "program's_estimate_of_the_k_sum's_error_in_the_conductance_percent": 0.9}}, "range_across_methods_as_percent_of_their_mean": 26.0, "resistivity_that_one_such_boundary_across_a_line_every_10_nm_would_add_uOhm_cm": {"r²SCAN": 41.3, "PBEsol": 34.9, "LAK": 45.5}, "copper_calculated_likewise": {"boundary": "Σ5 (210)[001] symmetric tilt boundary", "specific_resistance_fOhm_m2": {"r²SCAN": 0.142, "PBEsol": 0.14, "LAK": 0.146}, "this_boundary's_over_that": {"r²SCAN": 29, "PBEsol": 25, "LAK": 31}}, "the_boundary": {"about": "In r²SCAN, for the clean boundary in the periodic bicrystal. A bond joins unlike atoms within 2.92 Å. An atom is disturbed if its neighbours lie, as a root mean square, over a tenth of the shortest bond from their places in either grain. The grains are distorted even in their middles, so the bicrystal's two boundaries interact. ", "lattice_constants_A": [5.386, 5.386, 5.386], "energy_J_m2": 1.045, "excess_volume_A3_per_A2": 0.4, "repeat's_area_A2": 78.1, "the_boundary's_plane_is": "no mirror or glide plane", "disturbed_atoms_per_nm2": 56.3, "net_bonds_missing_per_nm2": 14.1, "shortest_distances_A": {"bicrystal": {"Ni–Ni": 2.44, "Ni–Si": 2.19, "Si–Si": 2.38}, "bulk": {"Ni–Ni": 3.81, "Ni–Si": 2.33, "Si–Si": 2.69}}}, "its_electrons": {"method": "r²SCAN", "percent_reflected_at_0.15_eV_below_the_Fermi_level_at_it_and_0.15_eV_above": [68, 69, 68], "least_and_most_Bader_charge_e": {"between_the_crystals": {"Si": [0.2, 0.66], "Ni": [-1.15, -0.34]}, "in_the_lower_crystal": {"Si": 0.49, "Ni": -0.99}}}, "structure": {"repeat_in_the_plane_A": [[5.3861, 0.0, 0.0], [-2.693, 14.5025, 0.0]], "lower_crystal": {"fills_the_heights_below_A": 0.149, "vectors_A": [[-5.3861, 0.0, 0.0], [-2.693, -14.5025, 0.0], [2.693, 6.001, 0.5001]], "atoms_A": [["Ni", 1.297, 13.52, 6.025], ["Si", 2.644, 12.769, 7.776], ["Si", 5.337, 11.269, 11.276]]}, "atoms_between_A": [["Si", 2.647, 9.757, 0.273], ["Si", -0.054, 9.757, 0.273], ["Ni", 3.99, 5.511, 0.525], ["Si", 2.645, 1.255, 0.76], ["Si", -0.052, 1.254, 0.76], ["Ni", 1.297, 11.493, 1.038], ["Si", -0.05, 7.26, 1.264], ["Si", 2.643, 7.26, 1.264], ["Ni", 1.297, 3.007, 1.502], ["Si", 2.654, 13.235, 1.775], ["Si", -0.061, 13.234, 1.775], ["Ni", -1.397, 8.994, 2.031], ["Si", 2.637, 4.764, 2.253], ["Si", -0.044, 4.763, 2.253], ["Ni", 3.989, 0.477, 2.505], ["Si", -0.037, 10.722, 2.8], ["Si", 2.63, 10.722, 2.8], ["Ni", 1.297, 6.513, 3.001], ["Si", -0.063, 2.247, 3.222], ["Si", 2.654, 2.247, 3.224], ["Ni", -1.397, 12.46, 3.538], ["Si", 2.651, 8.237, 3.797], ["Si", -0.058, 8.237, 3.797], ["Ni", 3.989, 4.008, 3.978], ["Si", -0.046, 14.211, 4.251], ["Si", 2.638, 14.21, 4.25], ["Ni", 1.296, 9.953, 4.569], ["Si", -0.062, 5.766, 4.744], ["Si", 2.654, 5.765, 4.745], ["Ni", 1.294, 1.485, 4.932], ["Si", 2.66, 11.686, 5.309], ["Si", -0.067, 11.686, 5.309], ["Ni", -1.397, 7.487, 5.559], ["Si", 2.619, 3.247, 5.686], ["Si", -0.03, 3.245, 5.683], ["Ni", 1.296, 13.429, 6.004], ["Si", 2.619, 9.2, 6.366], ["Si", -0.028, 9.201, 6.367], ["Ni", 1.296, 5.02, 6.446], ["Si", 2.647, 0.703, 6.664], ["Si", -0.057, 0.701, 6.664], ["Ni", -1.398, 10.921, 7.066], ["Ni", 3.985, 2.459, 7.362], ["Si", 2.63, 6.75, 7.326], ["Si", -0.045, 6.747, 7.331], ["Si", -0.043, 12.67, 7.787], ["Si", 2.637, 12.671, 7.787], ["Si", -0.087, 4.22, 8.112], ["Si", 2.673, 4.228, 8.136], ["Ni", 1.296, 8.456, 8.153], ["Ni", 1.298, -0.062, 8.339], ["Si", -0.074, 10.197, 8.915], ["Si", 2.67, 10.195, 8.915], ["Ni", 3.979, 5.949, 9.013], ["Si", -0.028, 1.67, 9.083], ["Si", 2.618, 1.68, 9.101], ["Ni", 1.299, 11.967, 9.522], ["Ni", 1.296, 3.413, 9.724], ["Si", 2.606, 7.683, 10.016], ["Si", -0.026, 7.693, 10.021], ["Si", -0.025, 13.795, 10.178], ["Si", 2.631, 13.789, 10.188], ["Si", -0.049, 5.062, 10.585], ["Si", 2.64, 5.082, 10.683], ["Ni", -1.396, 9.486, 10.686], ["Ni", 3.99, 1.117, 10.777], ["Si", 2.556, 11.204, 11.437], ["Si", 0.063, 11.191, 11.461], ["Si", 0.052, 2.653, 11.564], ["Si", 2.626, 2.765, 11.638], ["Ni", -1.375, 12.929, 11.702], ["Ni", 1.247, 6.592, 11.686], ["Si", -1.426, 8.856, 12.796], ["Ni", 2.619, 4.759, 12.93], ["Si", 0.189, 4.785, 12.938], ["Si", 0.107, 13.353, 13.284], ["Si", 2.556, 13.358, 13.297], ["Ni", 1.261, 2.77, 13.512], ["Si", 2.663, 6.985, 13.596], ["Si", 0.132, 7.233, 13.656], ["Ni", 1.328, 11.363, 13.72], ["Si", 2.76, 1.18, 14.213], ["Si", -0.111, 1.152, 14.225], ["Si", 0.053, 9.671, 14.615], ["Si", 2.693, 9.716, 14.632], ["Ni", 4.233, 5.517, 14.594], ["Ni", -1.341, 13.929, 15.058], ["Si", 2.733, 3.764, 15.103], ["Si", 0.046, 3.667, 15.288], ["Ni", 1.434, 7.944, 15.47], ["Si", 2.7, 12.122, 15.571], ["Si", 0.038, 12.149, 15.582], ["Ni", 4.027, 1.968, 16.03], ["Si", 2.787, 6.214, 16.224], ["Si", 0.102, 6.233, 16.276], ["Ni", -1.293, 10.429, 16.401], ["Si", 2.705, 0.207, 16.725], ["Si", 0.019, 0.227, 16.727], ["Ni", 1.43, 4.457, 16.985], ["Si", 0.059, 8.698, 17.174], ["Si", 2.76, 8.698, 17.182], ["Ni", 1.388, 12.917, 17.358], ["Si", 0.046, 2.716, 17.72], ["Si", 2.73, 2.715, 17.738], ["Si", 2.75, 11.199, 18.143], ["Si", 0.037, 11.197, 18.145], ["Ni", -1.289, 6.981, 18.004], ["Ni", 1.373, 0.962, 18.481], ["Si", 2.763, 5.22, 18.709], ["Si", 0.061, 5.221, 18.703], ["Ni", 1.398, 9.469, 18.928], ["Si", 2.719, 13.69, 19.148], ["Si", 0.049, 13.694, 19.144], ["Ni", 4.105, 3.476, 19.474], ["Si", 0.065, 7.729, 19.707], ["Si", 2.736, 7.729, 19.704], ["Ni", -1.301, 11.958, 19.911], ["Si", 2.742, 1.722, 20.193], ["Si", 0.045, 1.715, 20.213], ["Ni", 1.402, 5.969, 20.446], ["Si", 2.743, 10.219, 20.674], ["Si", 0.049, 10.221, 20.672], ["Ni", 4.077, -0.052, 20.904], ["Si", 0.063, 4.221, 21.206], ["Si", 2.744, 4.222, 21.201], ["Ni", -1.294, 8.482, 21.444], ["Si", 0.038, 12.712, 21.67], ["Si", 2.743, 12.715, 21.667], ["Ni", 1.403, 2.468, 21.952], ["Si", 2.749, 6.726, 22.186], ["Si", 0.049, 6.725, 22.184], ["Ni", 1.396, 10.972, 22.425], ["Si", 0.043, 0.713, 22.667], ["Si", 2.747, 0.711, 22.672], ["Ni", 4.091, 4.974, 22.942], ["Si", 0.051, 9.229, 23.186], ["Si", 2.741, 9.23, 23.185], ["Ni", -1.302, 13.471, 23.422], ["Si", 2.745, 3.226, 23.692], ["Si", 0.053, 3.226, 23.69], ["Ni", 1.397, 7.474, 23.919], ["Si", 2.74, 11.729, 24.182], ["Si", 0.049, 11.73, 24.181], ["Ni", 4.091, 1.473, 24.416]], "upper_crystal": {"fills_the_heights_above_A": 24.552, "vectors_A": [[5.3861, 0.0, 0.0], [2.693, 14.5025, 0.0], [-2.693, -6.001, 0.5001]], "atoms_A": [["Ni", 1.396, 0.983, 18.426], ["Si", 0.049, 1.733, 20.176], ["Si", -2.644, 3.233, 23.676]]}}, "notes_on_the_results": {"doubts": ["Few or none of the search's random starts led straight to this form, so a lower one may well exist.", "In the transmission's longer slab r²SCAN leaves a force of 0.15 eV/Å on a relaxed atom."]}, "run_times": ["r²SCAN relaxation between two leads, in our DFT code (228 atoms): 461 s on 32 vCPUs (AMD EPYC).", "r²SCAN transmission in our DFT code (324 atoms): 914 s on one H100.", "PBEsol transmission in our DFT code (324 atoms): 906 s on one H100.", "LAK transmission in our DFT code (324 atoms): 1,132 s on one H100."]}